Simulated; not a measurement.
{"formula": "CrZr6I12", "space_group": "R-3", "property": "electronic permittivity and Born charges", "method": {"name": "HSE06 perturbation theory, with the ions held, on the structure from r²SCAN+rVV10", "program": "dft", "known_error": "In our tests of HSE06 on 19 crystals without moments, the electronic permittivity was typically 2% from the measured one, and at worst 35% too low."}, "notes": ["The indices and the reflectance, at normal incidence, hold well below the gap and above the vibrations, and the polarisability is by Clausius and Mossotti's relation. A single permittivity is a mean over directions, and the single index and the reflectance follow from the mean electronic permittivity. The principal indices are listed lowest first, and the birefringence is their spread.", "Tensors have x along a and y in the plane of a and b, and a Born tensor is that of the atom at its site's listed position, with a row for each direction of the field. An element's sites are numbered in the structure's order.", "The structure's stability wasn't tested in HSE06.", "The values leave out spin–orbit coupling.", "The remaining notes are on the crystal's structure and ground state.", "r²SCAN puts the magnetic metals Cr, Fe and Co too low in energy beside many of their compounds, so this crystal's energy above the hull may be too high."], "caution": "Some of these results are doubtful; see the notes after them.", "structure": {"cell": {"a": 14.855, "c": 10.134}, "sites": [["Cr", "3a", 0, 0, 0], ["Zr", "18f", 0.0434, 0.151, 0.8578], ["I", "18f", 0.0241, 0.5874, 0.6652], ["I", "18f", 0.0516, 0.1789, 0.3289]], "relaxed_in": "r²SCAN+rVV10", "starting_structure": "a calculated one from the Materials Cloud three-dimensional crystals database, as copied in the data set Massive Atomic Diversity"}, "values": {"electronic_permittivity": 6.09, "refractive_index": 2.47, "principal_refractive_indices": [2.406, 2.498, 2.498], "birefringence": 0.092, "reflectance_below_the_gap": 0.179, "electronic_polarisability_Å3_per_formula_unit": 97.0, "electronic_permittivity_tensor": [[6.24, 0, 0], [0, 6.24, 0], [0, 0, 5.79]], "born_charges_e": [{"site": "Cr", "mean": -5.42, "tensor": [[-5.68, -0.03, 0], [0.03, -5.68, 0], [0, 0, -4.9]]}, {"site": "Zr", "mean": 3.12, "tensor": [[3.16, 0.04, -0.35], [-0.01, 3.34, -0.03], [-0.35, 0.03, 2.86]]}, {"site": "I1", "mean": -1.29, "tensor": [[-2.05, -0.78, -0.46], [-0.71, -0.91, -0.65], [-0.44, -0.59, -0.92]]}, {"site": "I2", "mean": -0.92, "tensor": [[-0.93, -0.04, 0.14], [-0.07, -0.72, -0.57], [0.15, -0.63, -1.12]]}]}, "ground_state": {"method": "r²SCAN+rVV10", "program": "dft", "energy_above_hull_meV_per_atom": 1, "magnetic_order": "none"}, "notes_on_the_results": {"notes": ["Where the gap without exact exchange is narrow or closed, as it is here, HSE06's electronic permittivity can be far off.", "The remaining notes are on the crystal's structure and ground state.", "At its size, the gap in r²SCAN+rVV10 is typically 20 to 40% too narrow, by our tests, and can be under half the real one."]}, "run_times": {"this_property": ["HSE06 single point (19 atoms, 3×3×3 k-mesh): 2.0 min on 16 vCPUs (Intel Xeon).", "HSE06 DFPT permittivity and Born charges with their ground state (19 atoms, 3×3×3 k-mesh, further k-points of its own for the field's response): 8.2 min on 32 vCPUs (Intel Xeon).", "Together these used 4.9 vCPU-hours."]}}